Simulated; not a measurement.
{"formula": "Sc2WRh5B2", "space_group": "P4/mbm", "property": "optical response and colour of a metal", "method": {"name": "r²SCAN", "program": "dft", "known_error": "In our tests on 21 metals, its reflectance near 633 nm missed the measured one by 4 percentage points in the median, but by 19 to 28 in copper, TiN and AuAl₂, and in an earlier test by 38 in VN."}, "notes": ["The spectrum is that of independent particles, without local fields or spin–orbit coupling. The free electrons' damping isn't calculated, but taken as 0.1 eV. The transitions between bands are smeared by 0.1 eV, and their lifetimes, which would smooth peaks and dips, are left out.", "A reflectance is a flat surface's at normal incidence, and the colour is that of its mirror reflection in daylight. They and ε are means over polarisations. The film is free-standing and has that mean ε, and the sunlight is AM1.5G. The sphere is far smaller than the wavelength, and a value for a range is a mean over photon energy. The dip is the lowest clear local minimum from 390 to 750 nm, and its place is only rough.", "The lowest plasmon is taken as the first energy at which ε₁ rises through zero with an ε₂ under 2, or under 5 if that zero is sharp. The strongest peak of energy loss can lie far higher. Over 8 eV ε₁ often grazes zero, so the plasmon can be many eV wide, and another zero could have counted. Its energy hasn't been tested against measurement."], "structure": {"cell": {"a": 9.393, "c": 3.071}, "sites": [["Sc", "4g", 0.1761, 0.6761, 0], ["W", "2a", 0, 0, 0], ["Rh", "2c", 0, 0.5, 0.5], ["Rh", "8j", 0.0715, 0.2219, 0.5], ["B", "4g", 0.3797, 0.8797, 0]], "relaxed_in": "r²SCAN", "starting_structure": "a guess, made by putting other elements into a known structure and scaling its cell"}, "values": {"unscreened_plasma_energy_of_free_electrons_eV": 3.99, "least_unscreened_plasma_energy_over_polarisations_eV": 2.21, "polarisation_of_plasmon_and_onset": "along c", "lowest_plasmon_eV": 15.04, "interband_onset_eV": null, "reflectance_percent": {"450 nm": 49, "550 nm": 45, "633 nm": 47, "650 nm": 48}, "permittivity_at_633_nm": {"ε1": 7.2, "ε2": 17}, "dip_in_reflectance": {"wavelength_nm": 570, "reflectance_percent": 44}, "interband_ε2": {"0.5 eV": 47, "0.75 eV": 29, "1 eV": 22, "1.25 eV": 21, "1.5 eV": 18, "2 eV": 16, "3 eV": 22, "5 eV": 12}, "colour_CIELAB": {"L*": 73, "a*": 1, "b*": -4, "C*": 4}, "sunlight_absorbed_by_an_opaque_piece_percent": 47, "daylight_through_a_10_nm_film_percent": 26, "width_of_hyperbolic_range_eV": 0.0, "absorption_of_a_small_sphere_in_water_um2_per_um3": {"400 to 700 nm": 10, "700 to 1350 nm": 5.3}, "mean_interband_ε2_from_800_to_2500_nm": 25}, "ground_state": {"method": "r²SCAN", "program": "dft", "energy_above_hull_meV_per_atom": 84, "magnetic_order": "none"}, "notes_on_the_results": {"notes": ["The free electrons' plasma energy is 3.99 eV (2.2 across c and 6.2 along c). The plasmon is given for light polarised along c, where the crystal conducts best. That polarisation's ε₁ first rises through zero at 1.88 eV, but with an ε₂ of 12 that is too damped to count as a plasmon. The lowest zero that is sharp, or has little loss, is the plasmon at 15.04 eV.", "Up to 8 eV, the mean ε₂ of the transitions between bands has a local peak of 22 at 3.0 eV. For light polarised along c, the ε₂ of the transitions between bands is already over 1 at 0.3 eV, the lowest energy that is looked at, so no onset is given. A clear window, in which it stays under 1 just above the plasmon, is looked for only where the plasmon lies under 5 eV.", "At 633 nm, depending on the polarisation, it reflects 49% across c and 43% along c, a contrast of 6 points.", "The absorption of a small sphere of it in water has no strong, clear peak between 0.5 and 5 eV, but rises to 43 μm² per μm³ by 5 eV. The sphere's plasmon needs ε₁ near −3.5 and a small ε₂.", "From 0.64 eV to 1.87 eV, ε₁ is negative for one polarisation and positive for another, and that is the widest of several such stretches. But to count as hyperbolic it has to be larger in size than ε₂ in both, and no such range is 0.05 eV wide. Within that stretch it comes nearest at 1.16 eV, where ε is 14 + 23i across c and −21 + 20i along c."]}, "run_times": {"this_property": ["r²SCAN single point with independent-particle optics (20 atoms, 224 k-points, 112-point k-mesh for the optics, 297 bands, k·p interpolation between the k-points): 5.5 min on 4 vCPUs (Intel Xeon)."]}}